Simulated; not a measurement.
{"formula": "AgNi2RuO6", "space_group": "R3", "property": "magnetic ground state among collinear orders", "method": {"name": "r²SCAN+U (U = 2.4 eV on Ni)", "program": "dft", "known_error": "On oxides and halides with a U in our tests, it told rightly whether a magnet has a net moment or is an antiferromagnet in 158 of 184, missed measured ordered moments by 0.3 μB on average, and gave an order to 10 of 11 that really have none. Its competing phases and elements may have used one too. Put on one zero, their energies agreed within 0.13 meV per atom in nine of ten, but about one magnetic run in fifty ended in another state."}, "notes": ["The moments are spins alone, and a site's is that within a sphere whose radius is about 0.4 of its atom's shortest bond. That holds only a third to three quarters of a 4d or 5d ion's spin.", "A label such as Ni1 counts that element's sites, in the structure's order."], "caution": "Some of these results are doubtful; see the notes after them.", "structure": {"cell": {"a": 5.136, "c": 14.003}, "sites": [["Ag", "3a", 0, 0, 0], ["Ni", "3a", 0, 0, 0.2038], ["Ni", "3a", 0, 0, 0.7073], ["Ru", "3a", 0, 0, 0.5067], ["O", "9b", 0.0023, 0.3485, 0.7778], ["O", "9b", 0.0597, 0.6915, 0.2689]], "relaxed_in": "r²SCAN+U (U = 2.4 eV on Ni)", "starting_structure": "a calculated one from the Alexandria database"}, "values": {"magnetic_order": "ferrimagnetic", "kind_of_order_is_decided_in_this_method": true, "net_moment_μB_per_formula_unit": 1.0, "magnetisation_T": 0.11, "site_moments_μB": {"Ag": -0.44, "Ni1": 1.6, "Ni2": -1.61, "Ru": 1.15, "O1": 0.07, "O2": -0.14}, "list_of_orders": [{"order": "the ground state's order (spins opposed in all of the Ni2–Ru pairs at 2.81 Å, none of the Ni1–Ru pairs at 3.00 Å, all of the Ni2–Ru pairs at 3.51 Å and all of the Ni1–Ni2 pairs at 3.82 Å)", "energy_meV_per_magnetic_atom": -70}, {"order": "Ni opposed to Ru (spins opposed in all of the Ni2–Ru pairs at 2.81 Å, all of the Ni1–Ru pairs at 3.00 Å, all of the Ni2–Ru pairs at 3.51 Å and none of the Ni1–Ni2 pairs at 3.82 Å)", "energy_meV_per_magnetic_atom": -67}, {"order": "spins opposed in none of the Ni2–Ru pairs at 2.81 Å, all of the Ni1–Ru pairs at 3.00 Å, none of the Ni2–Ru pairs at 3.51 Å and all of the Ni1–Ni2 pairs at 3.82 Å", "energy_meV_per_magnetic_atom": -28}, {"order": "parallel spins on Ni1, Ni2 and Ru with Ag opposed", "energy_meV_per_magnetic_atom": 0}]}, "ground_state": {"method": "r²SCAN+U", "program": "dft", "energy_above_hull_meV_per_atom": 54}, "notes_on_the_results": {"notes": ["By their coarse meshes of k-points, the list's energies can be several meV off.", "Spins are opposed in all of the Ni2–Ru pairs at 2.81 Å and in none of the Ni1–Ru pairs at 3.00 Å.", "This is the lowest state found from 33 collinear starts. The list's distances and energies, per Ni or Ru atom, are from rougher runs with fewer k-points, on the structure relaxed from parallel spins. With the two compared states relaxed and with the full k-points, this state lies 72 meV per Ni or Ru atom below the state whose large Ni and Ru spins are parallel. The list leaves out further states, from −6.6 up. In the list, the state at 0 is a metal.", "The electrons with a U may settle in several states, and this is the lowest that a search found in this cell.", "The crystal has moments on Ag and Ru, which have no U, and in our tests on such compounds the gap in r²SCAN+U was typically a third of HSE06's.", "The ground state leaves out spin–orbit coupling, which is strong on Ru, and can change or remove the moments, and with them the order and any gap."]}}